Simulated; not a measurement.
{"formula": "Ca2GdOsO6", "space_group": "C2/m", "property": "refractive index and optical absorption", "method": {"name": "r²SCAN by independent particles, moved to HSE06's gap, without excitons, local fields, phonons or spin–orbit coupling", "program": "dft", "known_error": "We have no test on magnets, and in our tests on 54 other crystals with direct gaps over 1.2 eV, it missed the refractive index measured below the gap by 3% on average."}, "notes": ["Spin–orbit coupling, which is left out, may change the gap and this spectrum.", "The onsets share the error of HSE06's gap. In our one test on a magnet of a 4d or 5d metal HSE06's gap was about 2 eV wider than the measured one, and in 44 magnetic insulators of 3d metals it missed by 0.7 eV on average.", "The remaining notes are on the crystal's structure and ground state.", "With spin–orbit coupling a gap in r²SCAN is usually too narrow, so it needn't be nearer the real one than the gap without.", "The magnetic orders were compared without spin–orbit coupling, which is strong on Os, and can change which is lowest.", "r²SCAN can choose the wrong magnetic order, or give one to a crystal that really has none."], "caution": "Some of these results are doubtful; see the notes after them.", "values": {"refractive_index_at_long_wavelengths": 2.16, "electronic_permittivity": 4.65, "refractive_index_at_589_nm": 2.27, "refractive_index_at_589_nm_by_polarisation": {"at 31° from c": 2.23, "at 56° from a": 2.27, "at 23° from b": 2.31}, "birefringence_at_long_wavelengths": 0.031, "birefringence_at_589_nm": 0.074, "abbe_number": null, "onset_of_direct_absorption_at_1_per_μm_eV": 2.8, "onset_above_band_gap_eV": 0.52, "onset_of_direct_absorption_at_10_per_μm_eV": 3.05, "direct_absorption_at_589_nm_per_μm": 0, "efficiency_of_an_ideal_solar_cell_0.5_μm_thick_by_direct_absorption_percent": 6.4}, "structure": {"cell": {"a": 9.721, "b": 5.757, "c": 5.71, "beta": 123.79}, "sites": [["Ca", "4i", 0.2463, 0, 0.717], ["Gd", "2a", 0, 0, 0], ["Os", "2d", 0, 0.5, 0.5], ["O", "4i", 0.2738, 0, 0.1528], ["O", "8j", 0.0683, 0.2625, 0.3387]], "relaxed_in": "r²SCAN", "starting_structure": "a calculated one from the Open Quantum Materials Database"}, "ground_state": {"method": "r²SCAN", "program": "dft", "energy_above_hull_meV_per_atom": 47, "magnetic_order": "antiferromagnetic"}, "notes_on_the_results": {"notes": ["Every transition is moved up by 1.25 eV, which makes the least direct gap 2.47 eV, as in HSE06. The band gap in HSE06 is 2.28 eV, and without phonons nothing is absorbed between the two.", "The transition across r²SCAN's least direct gap is weak: its Kane energy 2|p|²/m is 0.02 eV, as a mean over polarisations. The first transition at that point whose mean Kane energy is 1 eV or more lies 1.51 eV higher.", "Direct absorption that is under 1 per μm, but can still matter in a thick piece, begins at the least direct gap of 2.47 eV.", "Some polarisation reaches 1 per μm at 2.68 eV, and at 2.84 eV all of them do, a spread of 0.16 eV. The first polarisation lies at 43° from a and the last at 28° from c, 87° apart.", "Up to 9 eV, the mean ε₂, smoothed by 0.1 eV, has peaks of 3.6 at 3.2 eV and 4.5 at 5.3 eV.", "The mean index rises by 0.1356 from 656 to 486 nm, for an Abbe number of 9.4, which doesn't count, since the crystal absorbs at or near those wavelengths.", "Sunlight (AM1.5G) offers 9.3 mA/cm² above the band gap of 2.28 eV, of which a film 500 nm thick on a mirror, with no reflection at its front, absorbs 3.6 by direct transitions. With only the radiative loss of a perfect absorber with that gap, a film's efficiency would be 6.4%. That is as uncertain as the absorption near the edge.", "The shift exceeds the gap that it corrects, so the strength of the absorption near the edge is uncertain. Where that absorption is strong, the index is uncertain too, even at long wavelengths. In a magnet one shift for all transitions is crude, and those within an ion's own shell, which colour many such crystals, are missing. If p, d or f levels of Os form a band edge, spin–orbit coupling mixes them, which can brighten a weak or forbidden transition, though not one that parity forbids, and can shrink the spread between polarisations. r²SCAN misplaces the f levels of Gd, so the transitions from or to them are unreliable.", "The remaining notes are on the crystal's structure and ground state.", "The crystal's relaxation began in space group P-1 with 10 atoms in the primitive cell, and ended within 0.03 Å of the higher symmetry of space group C2/m.", "Without a U, the gap in r²SCAN of a compound with moments on an open d shell can be several times too narrow."]}, "run_times": {"this_property": ["HSE06 single point with band energies (20 atoms, 24 k-points, bands at 5 k-points, spin-polarised): 32 s on 16 vCPUs (Intel Xeon).", "r²SCAN single point with independent-particle optics (20 atoms, 150 k-points, 75-point k-mesh for the optics, 203 bands, k·p interpolation between the k-points, spin-polarised): 49 s on 16 vCPUs (AMD EPYC).", "r²SCAN single point with independent-particle optics (20 atoms, 150 k-points, 1 k-point for the optics, 80 empty bands, spin-polarised): 56 s on 16 vCPUs (AMD EPYC).", "Together these used 37 vCPU-minutes."]}}